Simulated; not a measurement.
{"film": "amorphous GeS₂", "gas": "H₂", "bond": "S–S", "reaction": "S–S + H₂ → S–H + H–S", "method": "Plane-wave PAW DFT in VASP 6.6.1, at Γ, in fixed periodic cells with one molecule and no spin. The learned potential PET-MAD, with D3(BJ), proposed paths from each bond's roomiest sides, chose the bonds that DFT repeats, and chose the optimiser's steps. r²SCAN+rVV10 converged every minimum and saddle on its own forces at 400 eV, and relaxed down both sides of each saddle. Vibrations, and the energies that an outcome or a doubt quotes, are also at those settings. The other energies are single points at those structures, at 600 eV and with harder PAW datasets for most non-metals, in r²SCAN+rVV10, r²SCAN, rev-vdW-DF2 and PBE0-D3(BJ), of which the last three may prefer other structures. The top and the products were also tried as a triplet and with opposed spins, in r²SCAN+rVV10.", "cells": "The film is modelled by 6 periodic cells, with no surface, which were chosen from 10 for a low energy and a wide gap. First a learned NEP potential quenched them from the melt at a median of about 0.5 K/ps under 0.3 GPa, and the learned PET-MAD-S 1.6 annealed those. r²SCAN, in an earlier build of our DFT code, then aged each by keeping whichever of over 100 local disturbances lowered it, and r²SCAN+rVV10 relaxed it to zero stress. This record uses 5 of them, with their atoms relaxed again in VASP.", "atoms_in_a_cell": {"Ge": 34, "S": 68}, "check_against_measurements": "These reactions missed our check against the literature, which is thin, and covers only H₂O and H₂ at Si–O, Ge–O, Si–Si and Si–N. With zero-point energies, r²SCAN+rVV10's lowest energies of reaction were 0.5 to 1.6 eV under four measured enthalpies, in silica, a sodium silicate and amorphous silicon, with one sign right. That mean error of 1.1 eV, or 530% of their size, misses both our first mark of 35% and the looser 0.3 eV that replaced it. Looking afterwards, we found each measured value between our lowest and typical ones, so these quickly made cells' most strained bonds are probably weaker than those that such measurements see. Only two of three measured orders were right, as H₂ came out harder to free from silicon than from its nitride. Two barriers met their mark of 25% on average, which says little: H₂'s release from silicon was 36% too high, and SiO₂'s typical barrier for H₂O matched a value that a model only extrapolates from the growth of cracks.", "known_errors": "In 14 such reactions of small molecules, all four functionals put the top too low against CCSD(T), by 0.16 to 0.23 eV on average (12 to 18%). So their agreement doesn't bound the error, and a rate may be 10³ to 10⁴ times too high at 25 °C, though tunnelling would raise the true one. Their energies of reaction were 0.03 to 0.05 eV off (4 to 8%). At 26 bonds in films, none of them a sulphide or selenide, our second DFT code agreed in r²SCAN+rVV10 to about 0.01 eV (1 to 2%). So did a 2×2×2 mesh, but for In₂O₃ and silicon's Si–Si, where it was 0.05 to 0.08 eV higher (3 to 13%). The search can miss the molecule's lowest pose near a bond, which leaves a barrier too low. The rest is by the learned potential. In a cell twice as wide, tops moved by 0.05 eV on average (3%) and products by 0.08 eV (13%), mostly down. The choice of random bonds leaves a typical value unsure by about 0.2 eV (11% of a top, and 27% of an energy of reaction), and a lowest value depends on these cells' few most strained bonds. In eight cases of silicon's compounds with no metal, a search with twice the effort moved no lowest or median top or energy of reaction by over 0.07 eV (7% of their mean size).", "definitions": "The molecule H–Y splits across one of the film's bonds M–X, to give M–Y and X–H. Here M is S, X is S, and Y is the molecule's other H. Energies over the free gas include the strain of making room in a cell of fixed volume, which a surface would spare, and which can outweigh the bonds' own energies in a dense film or for a large molecule. The molecule reacts alone, inside the film. A second molecule, a surface, a charge or a radical can lower the barrier greatly. Other reactions, as where H goes to an atom that isn't bonded to M, weren't searched, and may be easier or end lower. These products too may lie lower once they have moved further apart. The top is the path's highest saddle, and the barrier counts from the lowest minimum found before it, which is usually the intact molecule near the bond or bound to M. Its way through the film to that minimum isn't included, and may be the slower step. The potential also proposed other forms of the molecule and of the products near the path's two ends, and the ways between those and the path weren't followed. The energy of reaction is that of the products' lowest form found. Where the film relaxed lower once the gas was taken away, energies count from that. Rates are for one bond, by harmonic transition-state theory, with no tunnelling or back reaction. Only the molecule, M, X and X's own H vibrate, none more softly than 60 cm⁻¹. A prefactor goes with the barrier as given, and so holds the zero-point term. The rate at 1 bar is the rate once there times the chance that a molecule is there, in equilibrium with an ideal gas, and free energies have each gas at 1 bar. The film needn't last at these temperatures.", "search": "The cells have 26 such bonds, counting each from both ends. The potential searched 26 at random. At the random ones it found other bonds reacting too or instead at 18, a saddle at 6, the molecule splitting at another bond first at 1 and products that didn't last at 1. Those counts aren't DFT's.", "summary_eV": {"the lowest top over the free gas": {"r²SCAN+rVV10": 2.01, "r²SCAN": 2.07, "rev-vdW-DF2": 1.9, "PBE0-D3(BJ)": 2.09}, "the barrier at the bond with the lowest top": {"r²SCAN+rVV10": 2.11, "r²SCAN": 2.08, "rev-vdW-DF2": 1.99, "PBE0-D3(BJ)": 2.24}, "the lowest energy of reaction": {"r²SCAN+rVV10": -1.18, "r²SCAN": -1.12, "rev-vdW-DF2": -0.93, "PBE0-D3(BJ)": -1.3}, "a typical top over the free gas": {"r²SCAN+rVV10": 2.06, "r²SCAN": 2.14, "rev-vdW-DF2": 1.93, "PBE0-D3(BJ)": 2.16, "note": "It's over 2 bonds. The potential found a path of this reaction's own at only 6 of 26 random bonds. A doubt at one of them: With the gas taken from the path's start, the film relaxes to a form 0.17 eV over its first, so energies over the bare film may be too high by as much, and the barrier off by as much."}, "a typical barrier": {"r²SCAN+rVV10": 2.03, "r²SCAN": 2.02, "rev-vdW-DF2": 1.91, "PBE0-D3(BJ)": 2.16, "note": "It's over 2 bonds. The potential found a path of this reaction's own at only 6 of 26 random bonds. A doubt at one of them: With the gas taken from the path's start, the film relaxes to a form 0.17 eV over its first, so energies over the bare film may be too high by as much, and the barrier off by as much."}, "a typical energy of reaction": {"r²SCAN+rVV10": -0.82, "r²SCAN": -0.75, "rev-vdW-DF2": -0.62, "PBE0-D3(BJ)": -0.95, "note": "It's over 2 bonds. The potential found a path of this reaction's own at only 6 of 26 random bonds. A doubt at one of them: With the gas taken from the path's start, the film relaxes to a form 0.17 eV over its first, so energies over the bare film may be too high by as much, and the barrier off by as much."}}, "methods_agree_on": {"the sign of the lowest energy of reaction": true, "the sign of a typical energy of reaction": true, "the order of the bonds' tops": true, "the order of their energies of reaction": true}, "bonds": [{"cell": 1, "atoms_M_and_X": [39, 83], "chosen_for": "a low top and being typical", "outcome": "The path has one saddle. The products' lowest form is 0.16 eV under the path's own end.", "over_the_free_gas_and_the_bare_film_eV": {"before the top": {"r²SCAN+rVV10": 0.16, "r²SCAN": 0.25, "rev-vdW-DF2": 0.12, "PBE0-D3(BJ)": 0.15}, "top": {"r²SCAN+rVV10": 2.11, "r²SCAN": 2.21, "rev-vdW-DF2": 1.96, "PBE0-D3(BJ)": 2.23}, "products": {"r²SCAN+rVV10": -0.46, "r²SCAN": -0.38, "rev-vdW-DF2": -0.3, "PBE0-D3(BJ)": -0.59}}, "barrier_eV": {"r²SCAN+rVV10": 1.95, "r²SCAN": 1.96, "rev-vdW-DF2": 1.83, "PBE0-D3(BJ)": 2.08}, "r²SCAN+rVV10": {"zero-point_energies_to_add_eV": {"before the top": 0.07, "top": 0.08, "products": 0.16}, "top's_imaginary_wavenumber_with_the_rest_of_the_film_held_per_cm": 390, "bare_film": {"M's_neighbours_Å": "S 2.05, Ge 2.23", "X's_neighbours_Å": "S 2.05, Ge 2.24", "angles_at_X_from_M_degrees": [100], "distances_Å": {"M–X": 2.05}, "Bader_charges": {"M": -0.31, "X": -0.32}, "gap_at_Γ_eV": {"r²SCAN+rVV10": 1.96, "PBE0-D3(BJ)": 3.29}}, "before the top": {"distances_Å": {"M–X": 2.06, "M–Y": 3.5, "Y–H": 0.75, "X–H": 3.61}, "Bader_charges": {"M": -0.29, "X": -0.35, "Y": 0.0, "H": -0.02}, "Y's_neighbours_Å": "H 0.75", "gap_at_Γ_eV": {"r²SCAN+rVV10": 1.9, "PBE0-D3(BJ)": 3.22}}, "top": {"distances_Å": {"M–X": 3.4, "M–Y": 2.01, "Y–H": 0.86, "X–H": 1.83}, "Bader_charges": {"M": -0.22, "X": -0.69, "Y": -0.18, "H": 0.17}, "other_bonds_changed": {"made": {"S(M)–S": 1}}, "gap_at_Γ_eV": {"r²SCAN+rVV10": 1.74, "PBE0-D3(BJ)": 3.06}}, "products": {"distances_Å": {"M–X": 3.18, "M–Y": 1.36, "Y–H": 4.99, "X–H": 1.35}, "Bader_charges": {"M": -0.29, "X": -0.3, "Y": -0.01, "H": -0.01}, "Y's_neighbours_Å": "S 1.36", "gap_at_Γ_eV": {"r²SCAN+rVV10": 2.01, "PBE0-D3(BJ)": 3.34}}, "atoms_about_M_at_the_top_Å": "S(M) 0.00 0.00 0.00; H(Y) -0.99 1.41 -1.04; S 1.20 -1.43 1.02; Ge 1.19 1.93 -0.10; H(H) -1.59 1.57 -0.44; S(X) -2.76 1.75 0.95; S 1.46 2.11 -2.30; Ge -1.62 3.32 1.80; S -2.41 2.59 -3.02", "rates": {"25 °C": {"log10_prefactor_per_s": 11.8, "log10_rate_once_there_per_s": -21.1, "log10_rate_at_1_bar_per_s": -29.5, "its_range_over_the_methods": [-31.5, -26.9], "free_energy_of_reaction_eV": -0.02}, "400 °C": {"log10_prefactor_per_s": 11.5, "log10_rate_once_there_per_s": -3.1, "log10_rate_at_1_bar_per_s": -9.4, "its_range_over_the_methods": [-10.3, -8.2], "free_energy_of_reaction_eV": 0.4}, "900 °C": {"log10_prefactor_per_s": 11.3, "log10_rate_once_there_per_s": 2.9, "log10_rate_at_1_bar_per_s": -2.5, "its_range_over_the_methods": [-3.0, -1.8], "free_energy_of_reaction_eV": 0.95}}}, "doubts": ["Some of these results are doubtful; see the notes after them."], "notes_on_the_results": {"doubts": ["With the gas taken from the path's start, the film relaxes to a form 0.17 eV over its first, so energies over the bare film may be too high by as much, and the barrier off by as much."]}}, {"cell": 2, "atoms_M_and_X": [64, 91], "chosen_for": "a low top", "no_result": "r²SCAN+rVV10 gave no result here. The search hadn't ended after 93 DFT calculations."}, {"cell": 3, "atoms_M_and_X": [83, 61], "chosen_for": "a low top and being typical", "no_result": "r²SCAN+rVV10 gave no result here. The search hadn't ended after 44 DFT calculations."}, {"cell": 4, "atoms_M_and_X": [72, 91], "chosen_for": "being typical", "no_result": "r²SCAN+rVV10 gave no result here. Other bonds reacted."}, {"cell": 4, "atoms_M_and_X": [91, 72], "chosen_for": "being typical", "no_result": "r²SCAN+rVV10 gave no result here. Other bonds reacted."}, {"cell": 5, "atoms_M_and_X": [100, 71], "chosen_for": "a low top, low products and being typical", "outcome": "The path has one saddle. The barrier counts from another minimum of the molecule's, which lies 0.02 eV under the path's start.", "over_the_free_gas_and_the_bare_film_eV": {"before the top": {"r²SCAN+rVV10": -0.11, "r²SCAN": -0.01, "rev-vdW-DF2": -0.1, "PBE0-D3(BJ)": -0.15}, "top": {"r²SCAN+rVV10": 2.01, "r²SCAN": 2.07, "rev-vdW-DF2": 1.9, "PBE0-D3(BJ)": 2.09}, "products": {"r²SCAN+rVV10": -1.18, "r²SCAN": -1.12, "rev-vdW-DF2": -0.93, "PBE0-D3(BJ)": -1.3}}, "barrier_eV": {"r²SCAN+rVV10": 2.11, "r²SCAN": 2.08, "rev-vdW-DF2": 1.99, "PBE0-D3(BJ)": 2.24}, "r²SCAN+rVV10": {"zero-point_energies_to_add_eV": {"before the top": 0.06, "top": 0.08, "products": 0.16}, "top's_imaginary_wavenumber_with_the_rest_of_the_film_held_per_cm": 521, "bare_film": {"M's_neighbours_Å": "S 2.06, Ge 2.31", "X's_neighbours_Å": "S 2.06, Ge 2.28", "angles_at_X_from_M_degrees": [101], "distances_Å": {"M–X": 2.06}, "Bader_charges": {"M": -0.3, "X": -0.3}, "gap_at_Γ_eV": {"r²SCAN+rVV10": 1.48, "PBE0-D3(BJ)": 2.72}}, "before the top": {"distances_Å": {"M–X": 2.06, "M–Y": 3.24, "Y–H": 0.75, "X–H": 3.45}, "Bader_charges": {"M": -0.29, "X": -0.3, "Y": 0.01, "H": -0.03}, "Y's_neighbours_Å": "H 0.75", "gap_at_Γ_eV": {"r²SCAN+rVV10": 1.48, "PBE0-D3(BJ)": 2.72}}, "top": {"distances_Å": {"M–X": 3.15, "M–Y": 1.97, "Y–H": 0.85, "X–H": 1.95}, "Bader_charges": {"M": -0.22, "X": -0.69, "Y": -0.14, "H": 0.16}, "other_bonds_changed": {"made": {"S–S(M)": 1}}, "gap_at_Γ_eV": {"r²SCAN+rVV10": 1.21, "PBE0-D3(BJ)": 2.53}}, "products": {"distances_Å": {"M–X": 3.6, "M–Y": 1.35, "Y–H": 2.71, "X–H": 1.35}, "Bader_charges": {"M": -0.33, "X": -0.31, "Y": 0.01, "H": 0.0}, "Y's_neighbours_Å": "S 1.35", "gap_at_Γ_eV": {"r²SCAN+rVV10": 1.45, "PBE0-D3(BJ)": 2.69}}, "atoms_about_M_at_the_top_Å": "S(M) 0.00 0.00 0.00; H(Y) -1.37 1.41 0.07; H(H) -1.10 1.78 0.79; S 1.36 -1.79 0.10; Ge -1.59 -1.39 -0.85; S(X) 0.06 2.14 2.31; Ge 1.07 3.61 1.18", "rates": {"25 °C": {"log10_prefactor_per_s": 10.9, "log10_rate_once_there_per_s": -24.8, "log10_rate_at_1_bar_per_s": -28.0, "its_range_over_the_methods": [-29.3, -26.1], "free_energy_of_reaction_eV": -0.73}, "400 °C": {"log10_prefactor_per_s": 10.6, "log10_rate_once_there_per_s": -5.2, "log10_rate_at_1_bar_per_s": -8.9, "its_range_over_the_methods": [-9.5, -8.0], "free_energy_of_reaction_eV": -0.31}, "900 °C": {"log10_prefactor_per_s": 10.4, "log10_rate_once_there_per_s": 1.3, "log10_rate_at_1_bar_per_s": -2.3, "its_range_over_the_methods": [-2.6, -1.8], "free_energy_of_reaction_eV": 0.25}}}}], "run_times": ["r²SCAN+rVV10 relaxation of the film alone, in VASP, 5 runs (102 atoms): 590 to 1,249 s each on 16 vCPUs (AMD EPYC, Intel Xeon).", "a search for the reaction's paths with the learned potential PET-MAD and D3(BJ), 5 runs (104 atoms): 928 to 2,057 s each on 8 vCPUs (AMD EPYC, Intel Xeon).", "r²SCAN+rVV10 search for the saddle and its two sides, in VASP, with the learned potential PET-MAD choosing the steps, 6 runs (104 atoms): 7,179 to 29,544 s each on 16 vCPUs (AMD EPYC, Intel Xeon).", "r²SCAN+rVV10 relaxation of the products, in VASP, with the learned potential PET-MAD choosing the steps, 6 runs (104 atoms): 695 to 1,623 s each on 16 vCPUs (AMD EPYC, Intel Xeon).", "single points in r²SCAN+rVV10, then rev-vdW-DF2, then r²SCAN, then PBE0-D3(BJ), in VASP, 9 runs (2 to 104 atoms): 162 to 5,861 s each on 16 vCPUs (AMD EPYC, Intel Xeon).", "r²SCAN+rVV10 vibrations of the reacting atoms, by finite differences, in VASP, 8 runs (102 to 104 atoms): 1,458 to 5,032 s each on 16 vCPUs (AMD EPYC, Intel Xeon).", "r²SCAN+rVV10 single points with no spin, opposed spins and as a triplet, in VASP, 4 runs (104 atoms): 1,343 to 2,278 s each on 16 vCPUs (AMD EPYC, Intel Xeon).", "r²SCAN+rVV10 relaxation of the film once the gas is taken out, in VASP, with the learned potential PET-MAD choosing the steps, 2 runs (102 atoms): 646 to 911 s each on 16 vCPUs (AMD EPYC).", "r²SCAN+rVV10 relaxation and vibrations of the free gas, in VASP (2 atoms): 198 s on 16 vCPUs (AMD EPYC)."]}